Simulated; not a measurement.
{"formula": "Ag3IO6", "space_group": "C2/m", "property": "effective masses", "method": {"name": "r²SCAN without spin–orbit coupling or phonons, as the bare bands' conductivity masses, averaged over each edge's carriers at 300 K", "program": "The DFT code and BoltzTraP2 26.3.1"}, "notes": ["A carrier's mass is the harmonic mean over directions.", "The distance to the next band is the least at one k-point, among the states within 0.1 eV of the edge.", "Spin–orbit coupling on its heavy atoms can change the masses markedly.", "Coordinates of k are in the reciprocal axes of the conventional cell.", "The remaining notes are on the crystal's structure and ground state.", "r²SCAN puts Cu's and Ag's filled d levels too high, so such a compound's gap is typically 0.8 to 1.5 eV too narrow, and can close."], "caution": "Some of these results are doubtful; see the notes after them.", "structure": {"cell": {"a": 10.651, "b": 5.346, "c": 4.942, "beta": 111.27}, "sites": [["Ag", "2a", 0, 0, 0], ["Ag", "4i", 0.2281, 0, 0.7165], ["I", "2d", 0, 0.5, 0.5], ["O", "4i", 0.3385, 0, 0.1882], ["O", "8j", 0.0813, 0.2477, 0.3358]], "relaxed_in": "r²SCAN", "starting_structure": "a calculated one from the Alexandria database"}, "values": {"electron_mass_mₑ": 1.6, "electron_masses_by_direction_mₑ": {"along b": 1.1, "at 4° from the normal to the ab plane": 1.1, "at 4° from a": 13}, "electron_density_of_states_mass_mₑ": 5.4, "effective_density_of_conduction_states_at_300_K_per_cm3": 3.1e+20, "conduction_bottom_at": "near k = (0.57, 0.4, 0.09)", "distance_to_the_next_conduction_band_eV": 1.89, "hole_mass_mₑ": 2.5, "hole_masses_by_direction_mₑ": {"along b": 1.6, "at 21° from [101]": 2.3, "at 21° from [10−1]": 6.2}, "hole_density_of_states_mass_mₑ": 3.7, "effective_density_of_valence_states_at_300_K_per_cm3": 1.8e+20, "valence_top_at": "Γ", "distance_to_the_next_valence_band_eV": 0.16}, "ground_state": {"method": "r²SCAN", "program": "dft", "energy_above_hull_meV_per_atom": 53, "magnetic_order": "none"}, "notes_on_the_results": {"notes": ["HSE06 puts the conduction bottom near k = (0.27, 0.57, −0.07), so the electrons' masses may differ from these.", "HSE06 puts the valence top near k = (0.98, 0.37, −0.49), so the holes' masses may differ from these.", "The gap of these bands, 0.29 eV, is well under HSE06's with spin–orbit coupling, 0.88, so their edges may be other states than the real ones, or have other shapes."], "on_the_method": {"known_error": "These bands' gap is far from HSE06's, which our tests don't cover, and a light band's mass can then be off by a factor of two or more."}}, "run_times": {"this_property": ["r²SCAN single point with band energies, 5 runs (10 atoms, 180 k-points): from 10 s (bands at 320 k-points) to 18 s (bands at 264 k-points) on 16 vCPUs, summing to 72 s.", "r²SCAN single point with band energies (10 atoms, 180 k-points, bands at 1 k-point): 15 s on 4 vCPUs (Intel Xeon).", "BoltzTraP2, band interpolation and Boltzmann transport (10 atoms, 5 bands, 657 irreducible k-points): 12 s on 4 vCPUs (Intel Xeon).", "Together these used 21 vCPU-minutes."]}}